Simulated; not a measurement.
{"formula": "LuNb6Cl18", "space_group": "R-3", "property": "Bader charges", "method": {"name": "r²SCAN+rVV10, with Bader's analysis of the density", "program": "our DFT code", "known_error": "In our tests on over 100 crystals, our DFT code's and VASP's mean charges of an element differed by 0.01 e in the median, and by about 0.3 e at most, in perchlorates, where our DFT code's match a calculation with all the electrons."}, "notes": ["Sites are numbered by element in the order of the structure's list, and are given only where an element's atoms differ by 0.05 e or more.", "A Bader charge is not an oxidation state: in a salt it's usually smaller, and in an alloy it also counts how the atoms share the space.", "Our own script averages the atoms' charges, and gives any maximum of the density on a bond between two like atoms of a non-metal or metalloid to those atoms.", "The remaining notes are on the crystal's structure and ground state.", "r²SCAN+rVV10 can choose the wrong magnetic order, or give one to a crystal that really has none."], "caution": "The crystal's structure or ground state is in some doubt; see the notes after the results.", "structure": {"cell": {"a": 9.215, "c": 25.175}, "sites": [["Lu", "3a", 0, 0, 0], ["Nb", "18f", 0.0421, 0.202, 0.5479], ["Cl", "18f", 0.0338, 0.2452, 0.9411], ["Cl", "18f", 0.0484, 0.2341, 0.3892], ["Cl", "18f", 0.0533, 0.2462, 0.1674]], "relaxed_in": "r²SCAN+rVV10", "starting_structure": "a calculated one from the Materials Project"}, "values": {"mean_charges_e": {"Lu": 2.15, "Nb": 1.46, "Cl": -0.6}, "charges_of_unlike_sites_e": {"Cl1": -0.69, "Cl2": -0.56, "Cl3": -0.56}, "mean_basin_volumes_Å3": {"Lu": 13.3, "Nb": 13.6, "Cl": 27.2}}, "ground_state": {"method": "r²SCAN+rVV10", "program": "our DFT code", "energy_above_hull_meV_per_atom": 0, "magnetic_order": "ferromagnetic", "kind_of_order_is_decided_in_this_method": false}, "notes_on_the_results": {"notes": ["The basins leave out 5% of the cell, where the density is under 0.001 electrons per bohr³.", "The remaining notes are on the crystal's structure and ground state.", "In r²SCAN+rVV10, a gap as narrow as this crystal's is often half the real one, or less."]}, "run_times": {"this_property": ["Our DFT code, r²SCAN+rVV10 single point with Bader charges (25 atoms, 4×4×4 k-mesh, spin-polarised): 56 s on 16 vCPUs (AMD EPYC)."]}}